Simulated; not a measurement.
{"formula": "HoCoGe", "space_group": "Pnma", "property": "relaxed structure and formation energy", "method": {"name": "r²SCAN", "program": "our DFT code", "known_error": "On magnetic metals in our tests, it missed measured formation enthalpies by 0.08 eV per atom and volumes by 2% on average. Its competing phases and elements may have used one too. Put on one zero, their energies agreed within 0.13 meV per atom in nine of ten, but about one magnetic run in fifty ended in another state."}, "notes": ["A learned potential took the relaxation's first steps, and DFT finished it. No distortion of lower symmetry was looked for, except any that an order of spins or orbitals brings, so the crystal may be unstable against one.", "The hull is built from a list of measured and predicted phases of these elements, in the same method. Most of those were relaxed by a learned potential and then loosely by DFT, which in a few left the potential's cell as it was.", "The states at the Fermi level are averaged over about 0.1 eV.", "The formation energy is relative to hcp Ho (taken without spin, though weak 5d moments would lower it by about 20 meV per atom), ferromagnetic fcc Co (lower in r²SCAN than its usual form) and diamond Ge.", "A real form can lie above another if it is made at high pressure or temperature. DFT can also misrank two forms, as r²SCAN puts rutile above anatase, and hcp Co above bcc.", "Ho is calculated as trivalent, with its 4f electrons held in the core, so their moment and levels are left out. Its PAW file is pslibrary's, regenerated with an added f projector that was set by agreement with VASP.", "Holding 4f in the core leaves false steps in formation energy from one lanthanide to the next. The energy above the hull mostly cancels these steps. r²SCAN puts the magnetic metals Cr, Fe and Co too low in energy beside many of their compounds, so one that has been made can seem unstable, most of all where that element is among its competing phases. In our tests, the formation energies of CoSb, Co₂P, Zr₂Co, HfCo₂, FeGe, FeSi and Cr₃Si lay about 0.1 to 0.2 eV per atom above measured ones, but those of Pt's alloys with Cr or Fe (CrPt₃, FePt, FePt₃ and Fe₃Pt) lay about as far below. A frozen 4f shell overstates the lanthanides' contraction. In our r²SCAN tests against measured cells, insulators' volumes were typically 2% too large with Pr or Nd and 1 to 2% too small with Dy to Tm, against 0.5% too large with Y, La or Lu.", "A non-collinear magnetic order, of which none was calculated, may be lower.", "r²SCAN can give a metal moments that are too large, or that the real one lacks, and can choose the wrong order."], "values": {"formation_energy_eV_per_atom": -0.66, "energy_above_hull_meV_per_atom": 10, "band_gap_eV": 0.0, "states_at_fermi_level_per_eV_per_atom": 0.84, "unenhanced_sommerfeld_coefficient_mJ_per_K2_per_mol_of_atoms": 1.97, "density_g_per_cm3": 9.46, "volume_Å3_per_atom": 17.34, "magnetic_order_without_4f_moments": "antiferromagnetic", "kind_of_order_is_decided_in_this_method": true, "net_moment_without_4f_moments_μB_per_formula_unit": 0.0, "dimensions_of_bonding": 3, "is_polar": false, "nearest_neighbours_Å": {"Co–Ge": 2.47, "Ho–Co": 2.85}, "neighbours": {"Ho": "6 Co (4 at 2.85 to 2.94 and 2 at 3.41 Å), 6 Ge (4 at 2.96, 1 at 3.06 and 1 at 3.11 Å) and 4 Ho (2 at 3.53 and 2 at 3.56 Å)", "Co": "4 Ge (2 at 2.47, 1 at 2.51 and 1 at 2.52 Å), 6 Ho (4 at 2.85 to 2.94 and 2 at 3.41 Å) and 2 Co at 3.21 Å", "Ge": "4 Co (2 at 2.47, 1 at 2.51 and 1 at 2.52 Å) and 6 Ho (4 at 2.96, 1 at 3.06 and 1 at 3.11 Å)"}, "shortest_distances_of_other_pairs_Å": {"Ge–Ge": 3.81}, "lowest_mixture_of_other_formulas": [{"formula": "Ho3Co2Ge3", "space_group": "Cmcm", "share_of_atoms": 0.889, "formation_energy_eV_per_atom": -0.747, "structure_is_by_analogy": true}, {"formula": "Co", "share_of_atoms": 0.111}], "energy_above_that_mixture_meV_per_atom": 4}, "structure": {"cell": {"a": 6.918, "b": 4.258, "c": 7.064}, "sites": [["Ho", "4c", 0.0178, 0.25, 0.2016], ["Co", "4c", 0.3416, 0.25, 0.9315], ["Ge", "4c", 0.2028, 0.25, 0.6021]], "relaxed_in": "r²SCAN", "before_relaxation": {"source": "a calculated one from the Materials Project", "space_group": "Pnma", "cell": {"a": 6.856, "b": 4.217, "c": 7.06}, "sites": [["Ho", "4c", 0.0141, 0.25, 0.1972], ["Co", "4c", 0.347, 0.25, 0.9354], ["Ge", "4c", 0.2018, 0.25, 0.602]]}}, "measured": ["The measured Curie temperature of its Ho atoms is 7.6 K, by magnetisation measurements, on a polycrystal (Zhang et al., RSC Advances, 2016). The calculation holds the 4f electrons of Ho in the core, and so leaves out their moments."], "notes_on_the_results": {"notes": ["The crystal lies 10 meV per atom above another structure of this formula, one built by analogy with a form of CeCoGe, in space group P4/nmm. That structure has a formation energy of −0.670 eV per atom and 18.2 Å³ per atom, and is listed with 6 atoms in its primitive cell. On its own mesh of k-points, that structure's gap is zero in r²SCAN.", "The relaxed crystal is itself among the listed phases, one from the Materials Project, and the Materials Project or the COD lists a sample in its space group."]}, "run_times": {"relaxation_and_ground_state": ["The learned potential PET-OMat, first guess at the structure, which DFT may not use (12 atoms): 7 s on 4 vCPUs (Intel Xeon).", "Our DFT code, r²SCAN single point, 2 runs (12 atoms): 19 s (224 k-points, light settings) and 27 s (54 k-points, spin-polarised) on 4 vCPUs (AMD EPYC).", "Our DFT code, r²SCAN single point, 18 runs (spin-polarised): from 14 s (12 atoms, 224 k-points, light settings) to 44 s (24 atoms, 5×5×5 k-mesh, light settings) on 16 vCPUs (AMD EPYC), summing to 8.0 min.", "Our DFT code, r²SCAN relaxation, 2 runs (12 atoms, 180 k-points, spin-polarised): 30 s (6 steps) and 61 s (9 steps) on 16 vCPUs (AMD EPYC).", "Our DFT code, r²SCAN single point (12 atoms, 224 k-points, spin-polarised, light settings): 4.0 min on 16 vCPUs (AMD EPYC).", "Our DFT code, r²SCAN single point with band energies (12 atoms, 400 k-points, bands at 311 k-points, spin-polarised): 56 s on 16 vCPUs (AMD EPYC).", "Together these used 3.9 vCPU-hours."]}}